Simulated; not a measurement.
{"formula": "Ba3Sc2O5S", "space_group": "P4/mmm", "property": "Seebeck coefficient against doping and temperature", "of": {"carriers": "electrons"}, "method": {"name": "Boltzmann equation at a constant relaxation time, on r²SCAN's bands with spin–orbit coupling", "program": "The DFT code and BoltzTraP2 26.3.1", "known_error": "In our only tests with gaps over 1 eV in r²SCAN, on three oxides and TiCoSb, whose gaps reach 2.2 eV, it fell short of all 14 measured coefficients, typically by a third. Our checks add no k-points between the lines that a note describes, so a value can occasionally be off by several times what they show, above all where many bands cross near an edge, as in a supercell."}, "notes": ["Each mass is that of one parabolic band with as many electrons and the same conductivity or Seebeck coefficient.", "The values without an axis are for grains of all orientations side by side.", "While one sign of carrier conducts, the coefficient depends on how the relaxation time changes with energy, and not on its length. The second set of values has scattering in proportion to the density of states, which in doped crystals missed measurements by more, nearly always falling short, and sometimes had the wrong sign.", "Doping only moves the Fermi level in the static crystal's bands, which is crude at 10²¹ per cm³. Phonon drag and polarons are left out, and whether the crystal can be so doped or so heated isn't calculated.", "The remaining notes are on the crystal's structure and ground state.", "The gap in r²SCAN is typically 20 to 30% too narrow, by our tests."], "values": {"net_doping_per_cm3": [1e+18, 1e+19, 1e+20, 1e+21], "seebeck_coefficient_microvolt_per_K": {"300 K": [-442, -249, -96, -29], "600 K": [-547, -351, -175, -56], "900 K": [-613, -416, -229, -84]}, "seebeck_coefficient_with_scattering_by_density_of_states_microvolt_per_K": {"300 K": [-393, -202, -49, -4], "600 K": [-478, -282, -104, -10], "900 K": [-533, -336, -150, -20]}, "seebeck_coefficient_by_axis_microvolt_per_K": {"a": {"300 K": [-443, -250, -98, -36], "600 K": [-551, -355, -180, -71], "900 K": [-624, -426, -241, -103]}, "c": {"300 K": [-441, -248, -94, -19], "600 K": [-542, -346, -169, -36], "900 K": [-601, -404, -215, -53]}}, "conductivity_over_relaxation_time_1e18_per_ohm_m_s": {"300 K": [0.044, 0.43, 4.1, 31], "600 K": [0.041, 0.41, 3.9, 29], "900 K": [0.037, 0.37, 3.6, 27]}, "conductivity_over_relaxation_time_by_axis_1e18_per_ohm_m_s": {"a": {"300 K": [0.033, 0.32, 3.1, 26], "600 K": [0.031, 0.31, 3.0, 26], "900 K": [0.029, 0.29, 2.9, 24]}, "c": {"300 K": [0.066, 0.65, 6.1, 40], "600 K": [0.06, 0.6, 5.7, 36], "900 K": [0.053, 0.53, 5.0, 31]}}, "fermi_level_above_the_conduction_band_bottom_eV": {"300 K": [-0.07, 0.0, 0.11, 0.37], "600 K": [-0.19, -0.07, 0.08, 0.36], "900 K": [-0.35, -0.17, 0.03, 0.33]}, "conductivity_mass_in_electron_masses": {"300 K": [0.65, 0.65, 0.69, 0.91], "600 K": [0.69, 0.69, 0.72, 0.97], "900 K": [0.76, 0.76, 0.79, 1.1]}, "seebeck_mass_in_electron_masses": {"300 K": [0.67, 0.67, 0.74, 0.96], "600 K": [0.76, 0.76, 0.83, 0.95], "900 K": [0.84, 0.85, 0.88, 0.97]}, "highest_power_factor_over_relaxation_time_1e10_W_per_m_K2_s": {"300 K": 4.4, "600 K": 14, "900 K": 23}, "doping_at_that_power_factor_per_cm3": {"300 K": 3e+20, "600 K": 3e+20, "900 K": 4e+20}, "seebeck_coefficient_at_that_power_factor_microvolt_per_K": {"300 K": -62, "600 K": -112, "900 K": -140}, "with_a_coefficient_of_at_least_100_microvolt_per_K": {"highest_power_factor_over_relaxation_time_1e10_W_per_m_K2_s": {"300 K": 3.8}, "doping_at_that_power_factor_per_cm3": {"300 K": 9e+19}, "seebeck_coefficient_at_that_power_factor_microvolt_per_K": {"300 K": -101}}, "gap_of_these_bands_eV": 3.13}, "structure": {"cell": {"a": 4.145, "c": 11.433}, "sites": [["Ba", "1a", 0, 0, 0], ["Ba", "2g", 0, 0, 0.3479], ["Sc", "2h", 0.5, 0.5, 0.1733], ["O", "1c", 0.5, 0.5, 0], ["O", "4i", 0, 0.5, 0.1979], ["S", "1d", 0.5, 0.5, 0.5]], "relaxed_in": "r²SCAN", "starting_structure": "a calculated one, made by putting other elements into a structure from the Materials Project or the Crystallography Open Database and relaxing it with the learned potential PET-OMat"}, "ground_state": {"method": "r²SCAN", "program": "dft", "energy_above_hull_meV_per_atom": 0, "magnetic_order": "none"}, "notes_on_the_results": {"notes": ["The bands have a gap of 3.13 eV, against a gap of 3.18 eV without spin–orbit coupling.", "Within 0.3 eV of their bottom, the conduction bands have minima at M (one valley) and at Γ (one valley, 0.15 eV higher). Valleys with a barrier of under 15 meV between them count as one. Where two bands cross, the interpolation can make the crossing look like a valley.", "The sums count the calculated bands' states within 1.2 eV of the band edges, with BoltzTraP2's limit on the Fermi function's argument (fd._FD_XMAX) set to 60. For the second set, our script finds the mean squared velocity at each energy in bins of 0.005 meV, on up to eight randomly shifted k-meshes.", "BoltzTraP2 interpolated the bands from 495 k-points that symmetry leaves distinct, and misses further points near the edges by about 1 meV. The crystal's lattice planes lie up to 11.4 Å apart, so each k-point near a band edge was put on a line of 16 across the zone, at right angles to those planes. As a check, the sums were repeated with lines of half as many, and with a Fourier series that is smoother from one line to the next, each time with other random shifts. That changes the given tables of Seebeck coefficients and conductivities by 1% or less, with a coefficient's size taken as at least 86 μV/K and at most 500.", "The highest power factor is sought among the dopings of 10¹⁷ to 10²¹ per cm³ that give the coefficient the carriers' own sign, and leave the Fermi level within 0.5 eV of the gap. At 300 K its coefficient is under 100 μV/K in size, so the carriers' own conduction of heat would leave a poor thermoelectric."]}, "run_times": {"this_property": ["r²SCAN+SOC single point with band energies, 3 runs (11 atoms, 50 k-points): from 10 s (bands at 30 k-points) to 21 s (bands at 93 k-points) on 16 vCPUs (AMD EPYC), summing to 41 s.", "r²SCAN+SOC single point with band energies, 2 runs (11 atoms, 50 k-points): 31 s (bands at 193 k-points) and 33 s (bands at 194 k-points) on 16 vCPUs (Intel Xeon).", "BoltzTraP2, band interpolation and Boltzmann transport, 3 runs (11 atoms, 14 bands): from 17 s (268 irreducible k-points) to 31 s (495 irreducible k-points) on 4 vCPUs (AMD EPYC), summing to 71 s.", "BoltzTraP2, band interpolation and search for valleys (11 atoms, 14 bands, 114 irreducible k-points): 2 s on 4 vCPUs (AMD EPYC).", "Together these used 33 vCPU-minutes."]}}